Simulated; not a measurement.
{"formula": "C16H14INO", "space_group": "P2_1", "property": "spin–orbit splittings at the band edges", "method": {"name": "r²SCAN with spin–orbit coupling", "program": "dft", "known_error": "In our tests on 11 semiconductors with no atom heavier than tellurium, r²SCAN's split-off energies were typically 5% under the measured ones (in Carrier and Wei, arXiv:cond-mat/0403409), while its gaps are usually too narrow, and its spin splittings have had only one test against measurement (Sakano et al., arXiv:1205.3005)."}, "notes": ["The bands, and so the gap, were made self-consistent with spin–orbit coupling, with no atom moved.", "Coordinates of k are in the reciprocal axes of the conventional cell.", "The remaining notes are on the crystal's structure and ground state.", "In a crystal of molecules, the gap in r²SCAN+rVV10 was typically 35 to 45% narrower than by G₀W₀ in our tests."], "values": {"r²SCAN_gap_without_the_coupling_eV": 3.41, "r²SCAN_gap_with_the_coupling_eV": 3.39, "valence_top_at": "near k = (0, 0, 0.33)", "conduction_bottom_at": "Γ", "valence_spin_splitting_meV": 14, "valence_spin_splitting_coefficient_α_eV_Å": 0.08, "conduction_spin_splitting_meV": 0, "conduction_spin_splitting_coefficient_α_eV_Å": "under 0.05"}, "structure": {"cell": {"a": 7.119, "b": 9.226, "c": 10.822, "beta": 97.34}, "sites": [["C", "2a", 0.0027, 0, 0.3585], ["C", "2a", 0.0065, 0.5136, 0.4204], ["C", "2a", 0.043, 0.6041, 0.7333], ["C", "2a", 0.1184, 0.0366, 0.4842], ["C", "2a", 0.1204, 0.4965, 0.3479], ["C", "2a", 0.1374, 0.5598, 0.8475], ["C", "2a", 0.1398, 0.3198, 0.7669], ["C", "2a", 0.1844, 0.4145, 0.866], ["C", "2a", 0.2602, 0.486, 0.2664], ["C", "2a", 0.2929, 0.9362, 0.5072], ["C", "2a", 0.3151, 0.6113, 0.2068], ["C", "2a", 0.3511, 0.3544, 0.2475], ["C", "2a", 0.4367, 0.9619, 0.4167], ["C", "2a", 0.459, 0.6059, 0.1322], ["C", "2a", 0.4505, 0.9748, 0.8838], ["C", "2a", 0.4955, 0.3487, 0.1727], ["H", "2a", 0.0043, 0.7162, 0.7151], ["H", "2a", 0.1111, 0.243, 0.5359], ["H", "2a", 0.1716, 0.6378, 0.922], ["H", "2a", 0.1771, 0.2057, 0.7746], ["H", "2a", 0.2436, 0.8238, 0.5026], ["H", "2a", 0.2454, 0.7133, 0.2208], ["H", "2a", 0.2538, 0.3758, 0.9547], ["H", "2a", 0.3124, 0.2582, 0.2957], ["H", "2a", 0.3574, 0.9571, 0.6024], ["H", "2a", 0.3738, 0.9484, 0.3197], ["H", "2a", 0.4336, 0.7467, 0.8389], ["H", "2a", 0.4469, 0.3845, 0.5651], ["H", "2a", 0.4957, 0.0711, 0.4275], ["H", "2a", 0.5002, 0.7039, 0.0875], ["O", "2a", 0.1831, 0.1814, 0.4838], ["N", "2a", 0.0489, 0.3613, 0.6573], ["I", "2a", 0.2273, 0.9718, 0.9935]], "relaxed_in": "r²SCAN+rVV10", "starting_structure": "a measured one from the Crystallography Open Database"}, "ground_state": {"method": "r²SCAN+rVV10", "program": "dft", "energy_above_hull_meV_per_atom": 274, "magnetic_order": "none"}, "notes_on_the_results": {"notes": ["Without the coupling, neither edge is a threefold level that lies clear of the other bands, so no split-off energy is given.", "Spins at the valence edge: the band's two branches lie 14 meV apart. The edge lies 0.098 Å⁻¹ from the zone-boundary point k = (0, 0, 0.5), where time reversal makes them meet, and 2.6 meV higher than the band there. Near that point they part by 2αk, with a linear coefficient α of 0.08 eV Å roughly along [0 0 1] and next to nothing across it. The spins keep mostly to one axis, along [2 0 −1]. Their component along it makes up 99% of their squared length, with each direction of k weighted by its splitting squared. Rashba's pattern makes up 23% of the spins' squared length, with the same weights.", "Spins at the conduction edge: the band's two branches lie within 1 meV of each other. Near Γ they have no splitting that is linear in k, or one with a coefficient under 0.05 eV Å. The fit gives about 0.043, which is too small to be resolved here."]}, "run_times": {"this_property": ["r²SCAN single point, 2 runs (66 atoms): 16 s (16 k-points) and 61 s (60 k-points) on 16 vCPUs (Intel Xeon).", "r²SCAN single point with band energies, 2 runs (66 atoms, 16 k-points): 16 s (bands at 20 k-points) and 40 s (bands at 69 k-points) on 16 vCPUs (AMD EPYC).", "r²SCAN+SOC single point with band energies (66 atoms, 16 k-points, with a search for the band edges over many further k-points): 6.4 min on 16 vCPUs (Intel Xeon).", "Together these used 2.3 vCPU-hours."]}}